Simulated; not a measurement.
{"material": "amorphous Ba₀.₉Mg₀.₁O₁ on GaN", "family": "amorphous insulators on GaN and silicon carbide", "design": {"channel": "GaN", "host": "Ba", "guest": "Mg", "share": 0.1, "nitrogen": 0}, "what": "one cell of amorphous Ba₀.₉Mg₀.₁O₁", "formula": "Ba41Mg5O46", "method": "Quenched from the melt with the learned potential PET-MAD, which also gave the vibrations, and relaxed with its cell in r²SCAN (our DFT code). The gap with vibrations is from one snapshot, so its difference from the gap at rest is noisy. A gap is at Γ. It passes over one filled level for every 20 anions, and up to as many empty ones that are spread over fewer than ten atoms. Our DFT code is version 0.2.0, and VASP is version 6.6.1, in our patched build r10. PET-MAD gives forces in two ways, as the gradient of its energy and by a quicker direct prediction, which needn't agree with it. This cell was quenched with the gradient, and the glasses in the method's own check against measurements with the direct forces. The optical permittivity is from r²SCAN in VASP.", "check_against_measurements": {"summary": "Barriers for holes were compared with 18 photoemission values from three groups, mostly of simple oxides on GaN. A change of insulator within one group's values was 0.63 eV off, against 1.03 eV for predicting no change, but among the metal oxides alone it was hardly better than predicting no change. Barriers for electrons failed the same check (1.6 eV off, no better than no change), and oxynitrides, the interface's own dipole and the other properties are unchecked.", "properties": {"barrier for holes": {"bar": "missed, with an error in a change of 0.63 eV, where 0.5 was allowed and predicting no change gives 1.03", "least_change_taken_as_resolved": "0.65 eV"}}, "failed": {"barrier for electrons": "an error in a change of 1.63 eV, against a bar of 0.50 and 1.60 for predicting no change"}}, "known_limit": "Against 12 measured cases on GaN and SiC, ten of this method's conduction edges were within about 0.8 eV, as often high as low. MgO's was about 3 eV too low, and that of an oxide of Al and Ti 1.5 eV too high. So a change in the barrier for electrons between insulators was no better than predicting none.", "caveats": ["By our own rule, a cell is partly crystallised if its cations' strongest Bragg peak is over half a perfect crystal's. Glassy ones have 0.15 to 0.4 of it, and some lie between.", "The hybrid's gaps of these glasses can miss those of real films by about 2 eV either way. Silica's is 9.9 eV against a measured 8.9 (Afanas'ev and Stesmans, 2000), and MgO's barriers on GaN are 2.3 eV for holes and 0.1 for electrons, against a measured 1.2 and 2.8 (Supardan and colleagues, 2019)."], "quench_ps": 13.8, "partly_crystallised": false, "density_g_cm3": 5.3, "optical_permittivity_zz": 3.768, "gap_ev": {"r2scan": 2.408, "hse06": 3.307, "dielectric_dependent_pbe0": 4.156, "dielectric_dependent_pbe0_with_vibrations": 4.065}, "cations": {"Ba": {"anions_around": 4.927, "median_bond_angstrom": 2.684}, "Mg": {"anions_around": 4.0, "median_bond_angstrom": 1.979}}, "largest_force_left_ev_angstrom": 0.051, "structure_from_learned_potential": {"lattice_angstrom": [[12.672, 0.0, 0.0], [0.0, 12.672, 0.0], [0.0, 0.0, 12.672]], "sites_fractional": [["O", 0.0326, 0.927, 0.3859], ["Ba", 0.0765, 0.3467, 0.2415], ["Ba", 0.2267, 0.5822, 0.3908], ["Ba", 0.2642, 0.948, 0.5901], ["Mg", 0.0171, 0.9909, 0.5278], ["Ba", 0.5644, 0.1395, 0.0398], ["Ba", 0.844, 0.9643, 0.0106], ["Ba", 0.7713, 0.2154, 0.2182], ["O", 0.7845, 0.8115, 0.8987], ["Ba", 0.5003, 0.1778, 0.5278], ["O", 0.7939, 0.5904, 0.009], ["O", 0.3429, 0.555, 0.6665], ["O", 0.5905, 0.0316, 0.6317], ["Ba", 0.758, 0.6254, 0.7891], ["Ba", 0.4203, 0.067, 0.7821], ["O", 0.7052, 0.2749, 0.0332], ["O", 0.8247, 0.5094, 0.6093], ["O", 0.0, 0.6822, 0.8003], ["O", 0.2631, 0.7785, 0.4683], ["Ba", 0.4378, 0.683, 0.5648], ["Ba", 0.882, 0.796, 0.2834], ["O", 0.3857, 0.7401, 0.2021], ["Mg", 0.6688, 0.9221, 0.235], ["Ba", 0.6415, 0.4032, 0.4056], ["O", 0.9879, 0.9994, 0.8735], ["O", 0.8475, 0.3454, 0.3495], ["O", 0.1694, 0.1727, 0.2539], ["Ba", 0.7107, 0.6665, 0.5149], ["O", 0.2379, 0.1011, 0.8546], ["O", 0.6362, 0.8359, 0.3672], ["Ba", 0.4363, 0.8659, 0.3595], ["O", 0.1377, 0.3529, 0.7837], ["O", 0.1836, 0.726, 0.0126], ["O", 0.1169, 0.1027, 0.565], ["O", 0.9441, 0.2385, 0.1152], ["Ba", 0.7217, 0.141, 0.7322], ["Ba", 0.3156, 0.3226, 0.8716], ["O", 0.7926, 0.0168, 0.2541], ["O", 0.7494, 0.8228, 0.6303], ["O", 0.7194, 0.8093, 0.142], ["Ba", 0.1786, 0.8207, 0.192], ["Ba", 0.993, 0.4829, 0.7453], ["O", 0.095, 0.3542, 0.4437], ["O", 0.8837, 0.288, 0.7239], ["Ba", 0.6145, 0.8643, 0.7697], ["Ba", 0.4249, 0.3783, 0.1985], ["Ba", 0.9559, 0.524, 0.4507], ["O", 0.7957, 0.6149, 0.3333], ["O", 0.8867, 0.0519, 0.5859], ["Ba", 0.2296, 0.399, 0.6156], ["Ba", 0.6102, 0.4693, 0.9886], ["Ba", 0.0624, 0.1545, 0.7563], ["O", 0.1002, 0.5508, 0.5919], ["Ba", 0.726, 0.9673, 0.4962], ["Ba", 0.9182, 0.8648, 0.7307], ["Ba", 0.3045, 0.5908, 0.0794], ["O", 0.3814, 0.2304, 0.0609], ["O", 0.99, 0.8713, 0.1194], ["Ba", 0.9773, 0.7005, 0.9909], ["Mg", 0.711, 0.7302, 0.0123], ["Ba", 0.4528, 0.8592, 0.0562], ["Ba", 0.5261, 0.4332, 0.6952], ["Ba", 0.591, 0.6627, 0.2488], ["Ba", 0.421, 0.6617, 0.8399], ["Ba", 0.862, 0.3148, 0.9418], ["Ba", 0.2242, 0.1965, 0.4387], ["Ba", 0.8132, 0.4903, 0.1897], ["O", 0.6647, 0.2997, 0.597], ["O", 0.5387, 0.5742, 0.4404], ["Ba", 0.0024, 0.0464, 0.2332], ["Ba", 0.3812, 0.1049, 0.2434], ["O", 0.5979, 0.0452, 0.8796], ["O", 0.6191, 0.4647, 0.2017], ["Ba", 0.9259, 0.2469, 0.5191], ["O", 0.3523, 0.8623, 0.7683], ["O", 0.0777, 0.8591, 0.5951], ["O", 0.2433, 0.4724, 0.2253], ["O", 0.4021, 0.2678, 0.6879], ["Ba", 0.1683, 0.6979, 0.6922], ["Mg", 0.1049, 0.8033, 0.4492], ["O", 0.5735, 0.6501, 0.709], ["O", 0.2681, 0.9705, 0.0921], ["O", 0.5319, 0.9806, 0.1911], ["Ba", 0.1771, 0.9093, 0.9076], ["O", 0.5642, 0.6996, 0.9752], ["O", 0.0649, 0.6858, 0.3548], ["Ba", 0.1967, 0.1477, 0.045], ["Mg", 0.7685, 0.383, 0.6781], ["O", 0.7008, 0.4278, 0.8094], ["O", 0.3667, 0.0385, 0.4388], ["O", 0.4857, 0.2618, 0.3405], ["O", 0.4139, 0.4831, 0.9378]]}, "structure_after_r2scan": {"lattice_angstrom": [[12.2, 0.054, -0.084], [0.054, 12.961, 0.271], [-0.084, 0.271, 12.862]], "sites_fractional": [["O", 0.0246, 0.9293, 0.3825], ["Ba", 0.0755, 0.3439, 0.2479], ["Ba", 0.2596, 0.6019, 0.3702], ["Ba", 0.2716, 0.9438, 0.5943], ["Mg", 0.0137, 0.9892, 0.5231], ["Ba", 0.5632, 0.13, 0.0399], ["Ba", 0.8241, 0.9583, 0.0055], ["Ba", 0.7535, 0.2206, 0.2254], ["O", 0.7722, 0.805, 0.8955], ["Ba", 0.5093, 0.1858, 0.5266], ["O", 0.7919, 0.5956, 0.0111], ["O", 0.3435, 0.5602, 0.6695], ["O", 0.5888, 0.0327, 0.6324], ["Ba", 0.7656, 0.6249, 0.7881], ["Ba", 0.4272, 0.077, 0.7797], ["O", 0.6904, 0.2783, 0.0428], ["O", 0.8201, 0.5023, 0.5994], ["O", 0.9917, 0.6782, 0.7991], ["O", 0.2698, 0.785, 0.4755], ["Ba", 0.4442, 0.6898, 0.5739], ["Ba", 0.8788, 0.7935, 0.2804], ["O", 0.3714, 0.7283, 0.227], ["Mg", 0.6644, 0.9198, 0.2274], ["Ba", 0.6559, 0.4141, 0.4099], ["O", 0.9747, 0.006, 0.8634], ["O", 0.853, 0.3467, 0.3444], ["O", 0.1702, 0.1734, 0.2594], ["Ba", 0.7201, 0.6667, 0.5099], ["O", 0.2433, 0.1055, 0.8621], ["O", 0.6464, 0.8321, 0.3615], ["Ba", 0.4347, 0.8674, 0.361], ["O", 0.1435, 0.3502, 0.7853], ["O", 0.1978, 0.7357, 0.0113], ["O", 0.1202, 0.0929, 0.5665], ["O", 0.9472, 0.2418, 0.1163], ["Ba", 0.7415, 0.1276, 0.7247], ["Ba", 0.3257, 0.3227, 0.8717], ["O", 0.7822, 0.0229, 0.2274], ["O", 0.7436, 0.8203, 0.6252], ["O", 0.7084, 0.8107, 0.1341], ["Ba", 0.1695, 0.8219, 0.189], ["Ba", 0.9903, 0.4729, 0.7535], ["O", 0.0959, 0.3482, 0.4534], ["O", 0.8902, 0.2818, 0.7239], ["Ba", 0.6052, 0.8662, 0.7672], ["Ba", 0.4354, 0.3692, 0.1949], ["Ba", 0.969, 0.5224, 0.4492], ["O", 0.7962, 0.6106, 0.3316], ["O", 0.8789, 0.0502, 0.579], ["Ba", 0.2329, 0.4032, 0.6127], ["Ba", 0.6124, 0.4711, 0.9875], ["Ba", 0.0681, 0.1563, 0.7514], ["O", 0.0906, 0.5439, 0.604], ["Ba", 0.7161, 0.9649, 0.4926], ["Ba", 0.914, 0.8669, 0.729], ["Ba", 0.315, 0.592, 0.0825], ["O", 0.3827, 0.2277, 0.064], ["O", 0.98, 0.8662, 0.1134], ["Ba", 0.9755, 0.7062, 0.9869], ["Mg", 0.6984, 0.7266, 0.0121], ["Ba", 0.4377, 0.8563, 0.0598], ["Ba", 0.5302, 0.4427, 0.6878], ["Ba", 0.5894, 0.6635, 0.245], ["Ba", 0.4108, 0.6618, 0.8455], ["Ba", 0.8543, 0.2942, 0.9435], ["Ba", 0.2262, 0.1929, 0.4446], ["Ba", 0.8184, 0.4925, 0.1887], ["O", 0.6748, 0.297, 0.5911], ["O", 0.5368, 0.5745, 0.4564], ["Ba", 0.9969, 0.0481, 0.2231], ["Ba", 0.3808, 0.1058, 0.2477], ["O", 0.6137, 0.0465, 0.8804], ["O", 0.6187, 0.4713, 0.2012], ["Ba", 0.9204, 0.2481, 0.5164], ["O", 0.3642, 0.8744, 0.7773], ["O", 0.073, 0.8565, 0.5918], ["O", 0.249, 0.4726, 0.227], ["O", 0.4072, 0.2764, 0.6836], ["Ba", 0.1609, 0.692, 0.6857], ["Mg", 0.1064, 0.8074, 0.448], ["O", 0.5715, 0.6546, 0.7275], ["O", 0.256, 0.9758, 0.095], ["O", 0.5183, 0.9723, 0.1899], ["Ba", 0.177, 0.9188, 0.9073], ["O", 0.5411, 0.6903, 0.0025], ["O", 0.0724, 0.6926, 0.3565], ["Ba", 0.1913, 0.1536, 0.0457], ["Mg", 0.772, 0.378, 0.6785], ["O", 0.711, 0.4271, 0.8094], ["O", 0.3734, 0.0385, 0.4416], ["O", 0.5193, 0.253, 0.332], ["O", 0.4095, 0.4828, 0.9398]]}, "run_times": ["r²SCAN and HSE06 on the channel's crystal in our DFT code (4 atoms): 11 s on 16 vCPUs (Intel Xeon).", "melt and quench of the insulator on the channel with PET-MAD, 10 runs (275 atoms): 968 to 1,641 s each on 16 vCPUs (AMD EPYC).", "r²SCAN relaxation of the stack in our DFT code, 10 runs (365 atoms): 749 to 1,557 s each on 16 vCPUs (AMD EPYC, Intel Xeon).", "melt, quench and vibrations of the glass with PET-MAD, on its energy's gradient, 6 runs (92 atoms): 2,303 to 2,375 s each on 4 vCPUs (AMD EPYC).", "r²SCAN relaxation of the glass in our DFT code, 6 runs (92 atoms): 231 to 545 s each on 16 vCPUs (AMD EPYC, Intel Xeon).", "levels of the glass in our DFT code, once with HSE06 and twice with dielectric-dependent PBE0, 6 runs (92 atoms): 304 to 509 s each on 16 vCPUs (AMD EPYC, Intel Xeon)."]}